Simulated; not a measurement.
{"formula": "YPd2Au5", "space_group": "Pbam", "property": "plasma frequency and Fermi velocity", "method": {"name": "r²SCAN", "program": "The DFT code and BoltzTraP2 26.3.1", "known_error": "In our tests on 28 metals, its plasma frequencies missed the measured ones by 13% in the median and were mostly too high, most of all in the magnets Fe and FeSn, at 1.7 and 2.6 times the measured."}, "notes": ["BoltzTraP2 interpolated the bands from 350 irreducible k-points. The sums over the Fermi surface are at 300 K, without spin–orbit coupling. The plasma frequency is Drude's, unscreened. All electrons are taken to have one mean free path λ, which isn't calculated. Correlations that make electrons heavier are left out."], "values": {"plasma_frequency_eV": 4.01, "rms_fermi_velocity_1e5_m_per_s": 6.48, "resistivity_times_mean_free_path_1e-16_ohm_m2": 21.2, "lowest_plasma_frequency_eV": 3.43, "highest_plasma_frequency_eV": 4.39, "resistivity_times_mean_free_path_along_best_axis_1e-16_ohm_m2": 16.5, "resistivity_times_mean_free_path_along_worst_axis_1e-16_ohm_m2": 31.7}, "structure": {"cell": {"a": 5.851, "b": 11.697, "c": 4.162}, "sites": [["Y", "2a", 0, 0, 0], ["Pd", "4h", 0.2458, 0.376, 0.5], ["Au", "2c", 0, 0.5, 0], ["Au", "4g", -0.0013, 0.2495, 0], ["Au", "4h", 0.2446, 0.629, 0.5]], "relaxed_in": "r²SCAN", "starting_structure": "a calculated one from the Alexandria database"}, "ground_state": {"method": "r²SCAN", "program": "dft", "energy_above_hull_meV_per_atom": 15, "magnetic_order": "none"}, "notes_on_the_results": {"notes": ["The plasma frequency is 4.39 eV along c, 4.13 along a and 3.43 along b, with a root mean square of 4.01. On their own k-mesh, these sums have 0.26 states per eV and atom at the Fermi level.", "The resistivity times λ is 16.5 × 10⁻¹⁶ Ω m² along c, 20.3 along a and 31.7 along b, with a harmonic mean of 21.2."]}, "run_times": {"this_property": ["r²SCAN single point with band energies, 5 runs (16 atoms, 180 k-points): from 20 s (bands at 138 k-points) to 58 s (bands at 320 k-points) on 16 vCPUs, summing to 3.3 min.", "BoltzTraP2, band interpolation and Boltzmann transport, 3 runs (16 atoms): from 5 s (7 bands, 56 irreducible k-points) to 7 s (8 bands, 138 irreducible k-points) on 4 vCPUs, summing to 18 s.", "Together these used 54 vCPU-minutes."]}}